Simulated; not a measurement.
{"step": "CF2O* → CFO* + F*", "face": "Cu(111)", "about": "Part of a network of reactions for the thermal atomic layer deposition of Cu on itself. The slab was cut from the crystal at rev-vdW-DF2's lattice (a = 3.608 Å), and is 6.2 Å thick, with its lowest 50% of atoms held. In rev-vdW-DF2's tests of this slab with Cl, CO and an adatom, a finer k-mesh than the energies' moved an energy of adsorption by up to 0.02 eV (1.4%), a wider cell (where the site was the same) by 0.03 eV (2.2%), and more held layers by 0.04 eV (3.0%), where the percentages are of those energies' mean size.", "method": "Plane-wave PAW DFT in our DFT code. rev-vdW-DF2 made the structures and vibrations, from starts that learned potentials proposed, and r²SCAN+rVV10, optB88-vdW and RPBE are single points on those structures. optB88-vdW is close kin to rev-vdW-DF2, so their agreement shows little, and RPBE has no dispersion, so it binds large fragments too weakly. A star marks what is adsorbed. Each fragment is alone in its cell on a clean face, where a film that grows is crowded and rough. Energies are electronic, with no zero-point energy unless they say so. The slab is Cu64, with its lowest 32 atoms held, in a cell of 0.90 nm² by 22.5 Å, with a dipole correction. Its k-mesh is 2×2 shifted for structures and 4×4 shifted for energies, which are extrapolated from a Gaussian smearing of 0.2 eV. Each energy had a search for lower electronic states. rev-vdW-DF2's also tested for a magnet, and the other methods have spin only where it found one. Wavenumbers are with the slab held still, so by the reduced mass the stretch of a bond to one of its atoms is too low, by up to about half where that atom is much the lighter. Reactants and products are each at their lowest found, and apart, from runs that aren't among those timed here. Free molecules and solids were relaxed in rev-vdW-DF2 too, in cells and meshes of their own, and each method has one cutoff for them and the slab. Atoms count as bonded within 1.22 times the sum of their covalent radii plus 0.1 Å, and hollows of different stacking aren't told apart.", "search": "The learned potential PET-MAD began 18 scans and 40 guesses with the bonds half made, and refined the lowest, which it also tried at 24 other places. Another learned potential climbed from 32 copies of the lowest tops. DFT tried 1 of the lowest paths, and a lower one may exist. Moves between sites and conformers are taken to be faster than the step. One calculator jumped between all these structures, which is the likely cause of any warning on its trajectory's energy.", "known_errors": ["Against 15 barriers of small molecules on Ru, Rh, Ir and NiAl, derived from measurements (three are those of functionals that match molecular beams, one of them RPBE), the mean absolute error was 0.41 eV (46% of the mean size) in rev-vdW-DF2, 0.50 (55%) in r²SCAN+rVV10, 0.35 (39%) in optB88-vdW and 0.16 (18%) in RPBE. On average rev-vdW-DF2 put the 7 from the gas 0.56 eV (77%) too low, the 5 splittings on the surface 0.29 eV (31%) too low and the 3 recombinations 0.28 eV (22%) too high. In rev-vdW-DF2, 29 differences between them of over 0.2 eV (0.87 on average) were 58% off, and 86% had the right sign. So rev-vdW-DF2 missed our pass mark (0.2 eV and 25%, with differences under 50% off and 85% right in sign). RPBE met it. Trends between faces are barely tested. No measured case had a halogen, a precursor or a large ligand, or was on Mo or a silicide.", "A random 162 steps were searched again on PET-MAD alone, about three times as hard and from another seed. In rev-vdW-DF2 its top was over 0.1 eV lower (about 14% of a typical barrier) in 24, and that much higher in 11. Only 10 of the lower ones were converged saddles that lead to the products, and those were at most 0.5 eV lower.", "As a test of the program alone, VASP made r²SCAN+rVV10 single points on the same structures for 1099 steps of smaller fragments without spin. Its barriers differed from our DFT code's by a mean 0.004 eV (0.6% of their mean size), and by at most 0.03."], "outcome": "The top is a saddle that was converged on DFT's forces, with a negative curvature along its mode. DFT relaxations from its two sides gave the structures before and after it. Those could stop at 0.05 eV/Å, so either may be a shelf and no true minimum.", "top_above_the_reactants_eV": {"rev-vdW-DF2": 0.48, "r²SCAN+rVV10": 0.21, "optB88-vdW": 0.46, "RPBE": 1.07, "range": "0.86 eV, 155% of their mean size (0.27 eV without RPBE)"}, "top_above_the_free_molecule_eV": {"rev-vdW-DF2": 0.31, "r²SCAN+rVV10": -0.04, "optB88-vdW": 0.23, "RPBE": 1.17, "range": "1.21 eV, 277% of their mean size (0.35 eV without RPBE)", "signs": "differ"}, "reaction_energy_eV": {"rev-vdW-DF2": -0.35, "r²SCAN+rVV10": -0.75, "optB88-vdW": -0.39, "RPBE": 0.18, "range": "0.93 eV, 223% of their mean size (0.40 eV without RPBE)", "signs": "differ, but only by RPBE's"}, "rates": {"about": "By transition-state theory, at kT/h over the highest in free energy of the top and the two sides, with no tunnelling, diffusion or count of equivalent paths. Where two fragments meet, a constant is per site, and is to be multiplied by both coverages. The adsorbate's atoms vibrate harmonically on a rigid slab, with imaginary modes and those under 50 cm⁻¹ raised to that, which understates the entropy of what is loosely bound.", "°C": [200, 300, 400], "forward": {"rev-vdW-DF2_zero_point_change_to_the_top_eV": -0.08, "rev-vdW-DF2_prefactor_over_the_top_at_300_°C_per_s": "5.6e+10", "log10_rate_constant_per_s": {"rev-vdW-DF2": [6.5, 7.2, 7.8], "r²SCAN+rVV10": [9.3, 9.6, 9.8], "optB88-vdW": [6.7, 7.4, 7.9], "RPBE": [0.2, 2.1, 3.4], "range": [9.1, 7.5, 6.4], "range_without_RPBE": [2.8, 2.4, 2.0]}}, "backward": {"rev-vdW-DF2_zero_point_change_to_the_top_eV": 0.0, "rev-vdW-DF2_prefactor_over_the_top_at_300_°C_per_s": "1.3e+12", "log10_rate_constant_per_s": {"rev-vdW-DF2": [3.4, 4.9, 6.0], "r²SCAN+rVV10": [1.9, 3.7, 4.9], "optB88-vdW": [3.1, 4.7, 5.8], "RPBE": [2.7, 4.3, 5.5], "range": [1.5, 1.2, 1.1], "range_without_RPBE": [1.5, 1.2, 1.1]}}, "from_the_gas": {"about": "Of an ideal gas that is trapped at every collision, and then either leaves or takes this step, on 15 sites a nm².", "collisions_per_site_and_s_at_10_Pa": [9900.0, 9000.0, 8300.0], "log10_chance_per_collision": {"rev-vdW-DF2": [-7.1, -6.5, -6.0], "r²SCAN+rVV10": [-3.3, -3.3, -3.3], "optB88-vdW": [-6.2, -5.7, -5.3], "RPBE": [-16.2, -14.0, -12.4], "range": [12.9, 10.7, 9.1], "range_without_RPBE": [3.8, 3.2, 2.7]}}}, "in_rev-vdW-DF2": {"apart": {"CF2O*": "no bond to the slab", "F*": "F to 3 Cu", "CFO*": "O to 1 Cu; C to 1 Cu"}, "along_the_path": {"before": {"eV_against_the_top_on_the_structures_mesh": -0.13, "parting_C2–F3_Å": 1.39, "bonded": "O to 2 Cu; C to 1 Cu"}, "top": {"eV_against_the_top_on_the_structures_mesh": 0.0, "parting_C2–F3_Å": 1.69, "bonded": "O to 1 Cu; C to 1 Cu; F to 1 Cu"}, "after": {"eV_against_the_top_on_the_structures_mesh": -0.82, "parting_C2–F3_Å": 3.56, "bonded": "O to 1 Cu; C to 1 Cu; F to 3 Cu"}}, "at_the_top": {"bonds_to_the_slab_Å": {"O1–Cu(s)": [2.08], "C2–Cu(s)": [1.96], "F3–Cu(s)": [2.08]}, "own_bonds_Å": {"O1–C2": 1.29, "C2–F3": 1.69, "C2–F4": 1.35}, "bader_charge_e": -0.96, "bader_charges_e": {"O1": -1.11, "C2": 1.38, "F3": -0.59, "F4": -0.63}, "work_function_eV": {"clean": 5.02, "with_it": 5.7}, "d_band_centre_of_the_bonded_atoms_when_clean_eV": -2.44, "largest_move_of_a_slab_atom_Å": 0.13, "wavenumbers_cm-1": "210i 65 89 121 178 264 277 387 562 678 1016 1211", "structure_Å": "O1 0.00 0.00 1.74; C2 -0.06 -1.29 1.78; F3 -1.68 -1.68 2.00; F4 0.45 -1.83 2.91; Cu(s) -1.12 0.38 0.03; Cu(s) 0.24 -2.04 0.00; Cu(s) -2.39 -1.93 0.07"}}, "notes": ["No barrier was sought between the gas and its adsorbed state."], "run_times": ["a search for a fragment's poses with the learned potential PET-MAD (68 atoms): 419 s on 16 vCPUs (AMD EPYC).", "a search for a step's saddles with the learned potential PET-MAD (68 atoms): 711 s on 16 vCPUs (Intel Xeon).", "rev-vdW-DF2 search for a saddle and its ends in our DFT code, with the learned potential PET-MAD choosing the steps (68 atoms): 667 s on 16 vCPUs (AMD EPYC).", "rev-vdW-DF2 relaxation of a slab in our DFT code (64 atoms): 33 s on 16 vCPUs (AMD EPYC).", "rev-vdW-DF2 single point on a slab in our DFT code, with a search for lower electronic states, 3 runs (64 to 68 atoms): 61 to 570 s each on 16 vCPUs (AMD EPYC, Intel Xeon).", "r²SCAN+rVV10 single point on a slab in our DFT code, with a search for lower electronic states, 2 runs (64 to 68 atoms): 156 to 208 s each on 16 vCPUs (AMD EPYC).", "optB88-vdW single point on a slab in our DFT code, with a search for lower electronic states, 2 runs (64 to 68 atoms): 51 to 162 s each on 16 vCPUs (AMD EPYC, Intel Xeon).", "RPBE single point on a slab in our DFT code, with a search for lower electronic states, 2 runs (64 to 68 atoms): 42 to 118 s each on 16 vCPUs (AMD EPYC, Intel Xeon).", "searches for saddles and their ends with a learned potential, and not DFT (68 atoms): 17 s on one shared H100.", "rev-vdW-DF2 force constants of an adsorbate by finite differences in our DFT code (68 atoms): 361 s on 16 vCPUs (Intel Xeon)."]}